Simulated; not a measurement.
{"formula": "Mg3Mn2Al18", "space_group": "Fd-3m", "property": "magnetic ground state among collinear orders", "method": {"name": "r²SCAN", "program": "dft", "known_error": "On metals of V to Ni other than oxides and halides in our tests, it told rightly whether a magnet has a net moment or is an antiferromagnet in 82 of 96, made strong magnets' net moments 14% too large on average, and gave moments to 13 of 22 that have no magnetic order. Its competing phases and elements may have used one too. Put on one zero, their energies agreed within 0.13 meV per atom in nine of ten, but about one magnetic run in fifty ended in another state."}, "notes": ["The moments are spins alone, and a site's is that within a sphere whose radius is about 0.4 of its atom's shortest bond.", "A label such as Mg1 counts that element's sites, in the structure's order.", "Moments that are too large can reverse the polarisation's sign, as they do in iron.", "In our tests r²SCAN made most magnetic metals' net moments too large, a few by over half. A weak moment can be several times too large, and even a large one may not be real."], "caution": "Some of these results are doubtful; see the notes after them.", "values": {"magnetic_order": "ferromagnetic", "kind_of_order_is_decided_in_this_method": true, "net_moment_μB_per_formula_unit": 3.94, "magnetisation_T": 0.12, "site_moments_μB": {"Mg1": 0.08, "Mn": 2.29, "Al1": -0.03, "Al2": -0.03}, "spin_polarisation_at_fermi_level_percent": -1, "list_of_orders": [{"order": "parallel spins", "energy_meV_per_magnetic_atom": 0}, {"order": "spins opposed in 1/4 of the Mn–Mn pairs at 5.09 Å", "energy_meV_per_magnetic_atom": 13.3}, {"order": "spins opposed in 1/3 of the Mn–Mn pairs at 5.09 Å", "energy_meV_per_magnetic_atom": 17.7}, {"order": "spins opposed in 2/3 of the Mn–Mn pairs at 5.09 Å", "energy_meV_per_magnetic_atom": 73}]}, "structure": {"origin_choice": 2, "cell": {"a": 14.394}, "sites": [["Mg", "8a", 0.125, 0.125, 0.125], ["Mg", "16c", 0, 0, 0], ["Mn", "16d", 0.5, 0.5, 0.5], ["Al", "48f", 0.488, 0.125, 0.125], ["Al", "96g", 0.0582, 0.0582, 0.326]], "relaxed_in": "r²SCAN", "starting_structure": "a calculated one from the Materials Project"}, "ground_state": {"method": "r²SCAN", "program": "dft", "energy_above_hull_meV_per_atom": 0}, "notes_on_the_results": {"notes": ["By their coarse meshes of k-points, the list's energies can be several meV off.", "The polarisation is averaged over about 0.1 eV, and is negative since it favours the minority spin.", "This is the lowest state found from eight collinear starts. The list's distances and energies, per Mn, are from rougher runs with fewer k-points, on the structure relaxed from parallel spins. With the two compared states relaxed and with the full k-points, the best other state lies 20 meV per Mn higher. The list leaves out the state without moments, which lies at +222."]}}